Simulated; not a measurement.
{"formula": "La3NiCu", "space_group": "C2/m", "property": "magnetic ground state among collinear orders", "method": {"name": "r²SCAN", "program": "dft", "known_error": "On metals with no moment on V to Ni or in an f shell in our tests, it told rightly whether a magnet has a net moment or is an antiferromagnet in 4 of 7, gave moments to 7 of 18 that have no magnetic order, and made weak magnets' moments several times too large. Its competing phases and elements may have used any of our builds. Put on one zero, their energies agreed within 0.13 meV per atom in nine of ten, but about one magnetic run in fifty ended in another state."}, "notes": ["The moments are spins alone, and a site's is that within a sphere whose radius is about 0.4 of its atom's shortest bond.", "A label such as La1 counts that element's sites, in the structure's order.", "The polarisation is averaged over about 0.1 eV."], "caution": "Some of these results are doubtful; see the notes after them.", "values": {"magnetic_order": "ferromagnetic", "kind_of_order_is_decided_in_this_method": false, "net_moment_μB_per_formula_unit": 0.79, "magnetisation_T": 0.068, "site_moments_μB": {"La1": 0.08, "La2": 0.08, "La3": 0.07}, "spin_polarisation_at_fermi_level_percent": 17, "list_of_orders": [{"order": "parallel spins", "energy_meV_per_magnetic_atom": -4.6}, {"order": "no moments", "energy_meV_per_magnetic_atom": 0}]}, "structure": {"cell": {"a": 11.017, "b": 6.771, "c": 7.788, "beta": 111.18}, "sites": [["La", "4i", 0.0078, 0, 0.2382], ["La", "4i", 0.3128, 0, 0.1461], ["La", "4i", 0.3145, 0, 0.6703], ["Ni", "4g", 0, 0.3096, 0], ["Cu", "4h", 0, 0.314, 0.5]], "relaxed_in": "r²SCAN", "starting_structure": "a calculated one from the Alexandria database"}, "ground_state": {"method": "r²SCAN", "program": "dft", "energy_above_hull_meV_per_atom": 47}, "notes_on_the_results": {"notes": ["By their coarse meshes of k-points, the list's energies can be several meV off.", "The magnetic order is undecided, since the lowest states are too close to rank with confidence. One of them has no moments, and the values are for another. DFT often gives a metal weak moments that the real one lacks, so this one's may not be real.", "No state is clearly lower than this one, of those found from ten collinear starts. The list's distances and energies, per La, are from rougher runs with fewer k-points, on the structure relaxed from parallel spins. With the two compared states relaxed and with the full k-points, the best other state lies 3.7 meV per La higher. Most of the moment lies outside the spheres of the atoms that count as magnetic, so these energies aren't couplings between those atoms' spins. One rougher run, whose opposed spins are slight within the atomic spheres, ended level with parallel spins, and isn't counted among the other states."]}}